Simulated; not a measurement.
{"formula": "ScPd9Zn2", "space_group": "P4/mmm", "property": "optical response and colour of a metal", "method": {"name": "r²SCAN", "program": "dft", "known_error": "In our tests on 21 metals, its reflectance near 633 nm missed the measured one by 4 percentage points in the median, but by 19 to 28 in copper, TiN and AuAl₂, and in an earlier test by 38 in VN."}, "notes": ["The spectrum is that of independent particles, without local fields or spin–orbit coupling. The free electrons' damping isn't calculated, but taken as 0.1 eV. The transitions between bands are smeared by 0.1 eV, and their lifetimes, which would smooth peaks and dips, are left out.", "A reflectance is a flat surface's at normal incidence, and the colour is that of its mirror reflection in daylight. They and ε are means over polarisations. The film is free-standing and has that mean ε, and the sunlight is AM1.5G. The sphere is far smaller than the wavelength, and a value for a range is a mean over photon energy. The dip is the lowest clear local minimum from 390 to 750 nm, and its place is only rough.", "The lowest plasmon is taken as the first energy at which ε₁ rises through zero with an ε₂ under 2, or under 5 if that zero is sharp."], "structure": {"cell": {"a": 3.904, "c": 11.764}, "sites": [["Sc", "1a", 0, 0, 0], ["Pd", "1c", 0.5, 0.5, 0], ["Pd", "2e", 0, 0.5, 0.5], ["Pd", "2h", 0.5, 0.5, 0.3346], ["Pd", "4i", 0, 0.5, 0.1724], ["Zn", "2g", 0, 0, 0.3401]], "relaxed_in": "r²SCAN", "starting_structure": "a calculated one from the Alexandria database"}, "values": {"unscreened_plasma_energy_of_free_electrons_eV": 4.48, "least_unscreened_plasma_energy_over_polarisations_eV": 3.87, "polarisation_of_plasmon_and_onset": "across c", "lowest_plasmon_eV": null, "interband_onset_eV": null, "reflectance_percent": {"450 nm": 65, "550 nm": 62, "633 nm": 52, "650 nm": 52}, "permittivity_at_633_nm": {"ε1": 4.6, "ε2": 22}, "dip_in_reflectance": {"wavelength_nm": 700, "reflectance_percent": 52}, "interband_ε2": {"0.5 eV": 104, "0.75 eV": 46, "1 eV": 26, "1.25 eV": 20, "1.5 eV": 18, "2 eV": 22, "3 eV": 11, "5 eV": 6.1}, "colour_CIELAB": {"L*": 82, "a*": -6, "b*": -4, "C*": 7}, "sunlight_absorbed_by_an_opaque_piece_percent": 36, "daylight_through_a_10_nm_film_percent": 16, "width_of_hyperbolic_range_eV": 0.0, "absorption_of_a_small_sphere_in_water_um2_per_um3": {"400 to 700 nm": 14, "700 to 1350 nm": 6.2}, "mean_interband_ε2_from_800_to_2500_nm": 36}, "ground_state": {"method": "r²SCAN", "program": "dft", "energy_above_hull_meV_per_atom": 46, "magnetic_order": "none"}, "notes_on_the_results": {"notes": ["The free electrons' plasma energy is 4.48 eV (4.8 across c and 3.9 along c). The plasmon is given for light polarised across c, where the crystal conducts best. That polarisation's ε₁ first rises through zero at 1.72 eV, but with an ε₂ of 19 that is too damped to count as a plasmon. That polarisation has no plasmon up to 24 eV.", "Up to 8 eV, the mean ε₂ of the transitions between bands has a local peak of 30 at 2.2 eV. For light polarised across c, the ε₂ of the transitions between bands is already over 1 at 0.3 eV, the lowest energy that is looked at, so no onset is given.", "Between 0.5 and 5 eV, a small sphere of it in water absorbs with its most prominent peak at 1.64 eV, where its cross-section for each volume is 9.4 μm² per μm³ and ε is −1.9 + 18i for the polarisation that absorbs most. By 5 eV that cross-section has risen further, to 87. The sphere's plasmon needs ε₁ near −3.5 and a small ε₂.", "From 1.58 eV to 1.72 eV, ε₁ is negative for one polarisation and positive for another. But to count as hyperbolic it has to be larger in size than ε₂ in both, and no such range is 0.05 eV wide. Within that stretch it comes nearest at 1.64 eV, where ε is −1.9 + 18i across c and 1.7 + 19i along c."]}, "run_times": {"this_property": ["r²SCAN single point with independent-particle optics (12 atoms, 324 k-points, 162-point k-mesh for the optics, 206 bands, k·p interpolation between the k-points): 95 s on 4 vCPUs (AMD EPYC)."]}}